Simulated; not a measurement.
{"reaction": "WF5(NMe2) → WF5 + NMe2", "what": "Loss of NMe2 from (dimethylamido)pentafluorotungsten as a radical, in the gas", "ligands": {"NMe2": "dimethylamido"}, "about": "Each species is calculated as one uncharged molecule in vacuum, in its lowest form found, whatever its form in a real solid, liquid or vapour. Molecules are chosen to fill series, and some have never been made.", "series": ["Loss of X from WF5X as a radical, in the gas", "Loss of NMe2 from W(NMe2)Z5 as a radical, in the gas"], "method": {"program": "The DFT code, in Gaussian basis sets, with all electrons and scalar relativity (X2C).", "structures": "Shapes, conformers and spins were searched with the learned potential OrbMol-v2. The lowest few of each spin were then relaxed in PBE0-D3(BJ), which also gave the harmonic vibrations. That used x2c-TZVPPall on C and H, and the energies' basis on other atoms.", "energies": "Single points on those structures, each with a search for lower electronic states, in x2c-TZVPPall (quadruple zeta from K on) with added diffuse functions, and with no counterpoise correction. Open shells are unrestricted, and so is a singlet where that lowers it. Each species has the spin that is lowest in ωB97M-V, which is the main method. ωB97M(2) is a double hybrid. Its second-order term can fail badly for a partly filled d shell, above all in the first row.", "CCSD(T)": "On restricted Hartree–Fock orbitals, in x2c-TZVPPall, plus MP2's change on going to x2c-QZVPPall with added diffuse functions. Hf to Hg instead have cc-pwCVTZ-PP and cc-pwCVQZ-PP, with core potentials. The valence is correlated, with any shells just under it, and the rest is frozen. It isn't extrapolated to a complete basis.", "thermal_terms": "An ideal gas at 1 bar, of rigid rotors with PBE0-D3(BJ)'s unscaled harmonic vibrations. The entropy of modes under about 100 cm⁻¹ is damped by Grimme's formula. Only one conformer counts, so entropies and free energies of floppy molecules are rough. All the methods share these terms, and the spin–orbit shift.", "charges_and_bond_orders": "Intrinsic charges and spin populations come from the DFT code's own form of intrinsic atomic orbitals, and bond orders are Wiberg–Mayer indices in similar orbitals.", "spin_orbit_coupling": "Its shift is that of self-consistent two-component PBE0, in a triple-zeta basis with spin–orbit core potentials on heavy atoms. A light degenerate radical has its first-order lowering instead, and a free F, Cl or Br atom has its hydride's shift plus that lowering (an atom's from the DFT code's built-in PBE atom)."}, "check_against_measurements": "This reaction counts as unchecked, as the check had too few cases like it. On 30 measured transition metals' bond enthalpies (nearly all to F, Cl or methyl, and none of them to Zr or Hf), ωB97M-V is off by a mean of 18 kJ/mol (4.8%), and passes the marks that were set beforehand.", "check_of_the_search": "Of 139 random reactions that were searched again, with 2.5 times the effort and other random starts, 0 of 263 species and 2 of 32 saddles came out over 4 kJ/mol lower. The largest fall in a barrier was 41 kJ/mol (13%). The reaction enthalpies moved by a mean of 0.1 kJ/mol (0.04%). That leaves out 1 whose repeat hadn't ended.", "doubts": ["Some of these results are doubtful; see the notes after them."], "products_less_reactants": {"enthalpy_at_298_K_kJ_per_mol": {"ωB97M-V": 285.5, "PBE0-D3(BJ)": 293.6, "r²SCAN-D4": 315.4, "ωB97M(2)": 313.8, "CCSD(T)": 316.2}, "agreement": "The 5 values agree on its sign. They span 31 kJ/mol, or 11% of ωB97M-V's.", "its_parts_kJ_per_mol": {"ωB97M-V electronic energy": 306.2, "spin–orbit shift": -7.5, "PBE0-D3(BJ) zero-point energy": -16.2, "heating to 298 K": 3.1}, "PBE0-D3(BJ)_entropy_at_298_K_J_per_mol_K": 204, "ωB97M-V_Gibbs_energy_at_1_bar_kJ_per_mol": {"298 K": 225, "500 K": 183, "700 K": 143}, "D3(BJ)_dispersion's_part_of_PBE0's_value_kJ_per_mol": 14.9}, "the_broken_bond_in_PBE0-D3(BJ)": {"ligand": "NMe2", "distances_Å": {"W–N": 1.92}, "bond_order": 1.1, "relaxed_force_constant_N_per_m": 439, "ligand's_intrinsic_charge_e": -0.04, "ligand's_Bader_charge_e": -0.23, "electronic_energy_to_part_the_unrelaxed_fragments_kJ_per_mol": 411, "their_relaxation_afterwards_kJ_per_mol": {"the rest": -93, "the ligand": -3}}, "ceilings_on_the_rate": {"method": "A rough ceiling, as no path was searched: the equilibrium constant, times the rate at which the two products would rejoin if every collision of hard spheres 5 Å across did so, and at most kT/h. A barrier to rejoining, a change of spin or the need to line up makes the real rate lower, perhaps by powers of ten. It's the forward rate alone, in the high-pressure limit, so a small molecule at a reactor's pressure can be far slower, and a surface far faster. The rates aren't checked against measurements, and an error of 10 kJ/mol changes one 8-fold at 300 °C. The methods share their entropies, whose error can be tenfold too, and isn't in the spread.", "200 °C": {"log10_of_the_rate_per_s": {"ωB97M-V": -11.0, "PBE0-D3(BJ)": -11.9, "r²SCAN-D4": -14.3, "ωB97M(2)": -14.1, "CCSD(T)": -14.4}, "spread_across_methods_in_powers_of_ten": 3.4, "in_ωB97M-V": {"set_by": "the products' parting", "ΔH_kJ_per_mol": 284, "log10_of_the_prefactor_of_exp(−ΔH/RT)_per_s": 20.3}}, "300 °C": {"log10_of_the_rate_per_s": {"ωB97M-V": -5.6, "PBE0-D3(BJ)": -6.3, "r²SCAN-D4": -8.3, "ωB97M(2)": -8.2, "CCSD(T)": -8.4}, "spread_across_methods_in_powers_of_ten": 2.8, "in_ωB97M-V": {"set_by": "the products' parting", "ΔH_kJ_per_mol": 283, "log10_of_the_prefactor_of_exp(−ΔH/RT)_per_s": 20.2}}, "400 °C": {"log10_of_the_rate_per_s": {"ωB97M-V": -1.8, "PBE0-D3(BJ)": -2.4, "r²SCAN-D4": -4.1, "ωB97M(2)": -4.0, "CCSD(T)": -4.1}, "spread_across_methods_in_powers_of_ten": 2.4, "in_ωB97M-V": {"set_by": "the products' parting", "ΔH_kJ_per_mol": 282, "log10_of_the_prefactor_of_exp(−ΔH/RT)_per_s": 20.1}}}, "species": [{"species": "WF5(NMe2)", "name": "(dimethylamido)pentafluorotungsten", "formula": "C2H6F5NW", "spin": "singlet", "starts_relaxed": {"by the learned potential": 24, "by DFT, until clearly higher": 1}, "in_PBE0-D3(BJ)": {"bonds_to_the_centre": [{"ligand": "F", "count": 4, "distances_Å": {"W–F": 1.852}, "bond_order": 0.77, "relaxed_force_constant_N_per_m": 439, "ligand's_intrinsic_charge_e": -0.45}, {"ligand": "F", "count": 1, "distances_Å": {"W–F": 1.872}, "bond_order": 0.7, "relaxed_force_constant_N_per_m": 434, "ligand's_intrinsic_charge_e": -0.47}, {"ligand": "NMe2", "count": 1, "distances_Å": {"W–N": 1.92}, "bond_order": 1.1, "relaxed_force_constant_N_per_m": 439, "ligand's_intrinsic_charge_e": -0.04}], "angles_degrees": {"F–W–F": [88, 89, 92, 178], "F–W–N": [91, 180]}, "centre's_charge_e": {"intrinsic": 2.32, "Bader": 3.38}, "dipole_moment_D": 5.42, "highest_filled_level_eV": -8.25, "orbital_gap_eV": 4.47, "zero_point_energy_kJ_per_mol": 246.9, "entropy_at_298_K_J_per_mol_K": 448, "strongest_harmonic_infrared_bands_[cm⁻¹,km/mol]": [[644, 150], [669, 248], [681, 258], [720, 105], [1010, 87]], "atoms_Å": "W 0.000 0.000 0.000; F -1.462 1.051 -0.434; F -0.122 0.443 1.794; F -1.170 -1.428 0.312; F 1.414 -1.109 0.447; F 0.075 -0.504 -1.781; C 1.089 2.349 -1.465; N 1.198 1.465 -0.323; C 2.303 1.798 0.552; H 2.007 2.301 -2.059; H 0.248 2.070 -2.095; H 0.950 3.379 -1.125; H 2.353 1.114 1.395; H 3.244 1.745 -0.004; H 2.181 2.818 0.931"}}, {"species": "WF5", "name": "tungsten pentafluoride", "formula": "F5W", "spin": "doublet", "⟨S²⟩_in_ωB97M-V": 0.752, "starts_relaxed": {"by the learned potential": 16, "by DFT, until clearly higher": 5}, "in_PBE0-D3(BJ)": {"bonds_to_the_centre": [{"ligand": "F", "count": 2, "distances_Å": {"W–F": 1.826}, "bond_order": 0.88, "relaxed_force_constant_N_per_m": 272, "ligand's_intrinsic_charge_e": -0.42}, {"ligand": "F", "count": 2, "distances_Å": {"W–F": 1.882}, "bond_order": 0.73, "relaxed_force_constant_N_per_m": 450, "ligand's_intrinsic_charge_e": -0.5}, {"ligand": "F", "count": 1, "distances_Å": {"W–F": 1.805}, "bond_order": 0.89, "relaxed_force_constant_N_per_m": 545, "ligand's_intrinsic_charge_e": -0.4}], "angles_degrees": {"F–W–F": [90, 109, 125, 126, 179]}, "centre's_charge_e": {"intrinsic": 2.25, "Bader": 3.08}, "centre's_intrinsic_spin_population": 0.84, "dipole_moment_D": 0.73, "highest_filled_level_eV": -6.92, "orbital_gap_eV": 3.11, "zero_point_energy_kJ_per_mol": 27.9, "entropy_at_298_K_J_per_mol_K": 373, "strongest_harmonic_infrared_bands_[cm⁻¹,km/mol]": [[194, 22], [647, 177], [663, 285], [748, 157], [760, 21]], "atoms_Å": "W 0.000 0.000 0.000; F -0.777 -0.632 -1.526; F -0.736 -1.440 0.963; F 1.660 -0.736 0.181; F 0.746 1.425 -0.978; F -0.762 1.170 1.144"}}, {"species": "NMe2", "name": "dimethylaminyl radical", "formula": "C2H6N", "smiles": "C[N]C", "spin": "doublet", "⟨S²⟩_in_ωB97M-V": 0.754}], "notes_on_the_results": {"doubts": ["ωB97M-V's reaction energy is 31 kJ/mol below CCSD(T)'s 337 (both electronic), so the main value is unsure."]}, "run_times": ["search over shapes, conformers and spins, with the learned potential OrbMol-v2, 3 runs (6 to 15 atoms): 11 to 45 s each on 4 vCPUs (AMD EPYC, Intel Xeon).", "PBE0-D3(BJ) relaxations and vibrations, in the DFT code (15 atoms): 448 s on 8 vCPUs (AMD EPYC).", "single points in four functionals, with PBE0's charges and bond orders, in the DFT code (15 atoms): 154 s on 8 vCPUs (AMD EPYC).", "PBE0-D3(BJ) relaxations and vibrations, in the DFT code, 2 runs (6 to 9 atoms): 16 to 1,628 s each on 4 vCPUs (AMD EPYC).", "single points in four functionals, with PBE0's charges and bond orders, in the DFT code, 2 runs (6 to 9 atoms): 31 to 118 s each on 4 vCPUs (AMD EPYC).", "PBE0 single points without and with spin–orbit coupling, in the DFT code (15 atoms): 16 s on 8 vCPUs (AMD EPYC).", "CCSD(T) in a triple-zeta basis, and MP2 in a quadruple-zeta one, in the DFT code, 2 runs (6 to 15 atoms): 285 to 811 s each on 16 vCPUs (AMD EPYC).", "PBE0 single points without and with spin–orbit coupling, in the DFT code, 2 runs (6 to 9 atoms): 23 to 35 s each on 4 vCPUs (AMD EPYC).", "CCSD(T) in a triple-zeta basis, and MP2 in a quadruple-zeta one, in the DFT code (9 atoms): 28 s on 8 vCPUs (AMD EPYC).", "PBE0-D3(BJ) single points of the two unrelaxed fragments, in the DFT code (6 atoms): 32 s on 4 vCPUs (AMD EPYC)."]}